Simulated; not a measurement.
{"formula": "Gd2GaSbO7", "space_group": "Imma", "property": "Mössbauer parameters", "of": {"nucleus": "121Sb"}, "method": {"name": "r²SCAN", "program": "dft", "known_error": "In our tests its isomer shifts missed 16 measured ones by 0.5 mm/s on average, and its quadrupole couplings missed 83 measured ones of various elements, three of them Sb's, by 10% in the median."}, "notes": ["The parameters are for atoms at rest. Velocities are for the γ ray of 37.13 keV. The coupling is eQVzz, for the ground level's tabulated quadrupole moment Q of −543 mb (Stone, IAEA, INDC(NDS)-0833, 2021).", "The hyperfine field rests on the calculated magnetic order, leaves out its orbital and dipolar parts, and isn't given as a value. At Sb in Pd₂MnSb it was 15% too large (Phys. Rev. C 13, OSTI 7362589).", "The isomer shift is against InSb, from the density at the nucleus by a straight line that is fitted to the measured shifts of 16 sites. In our tests that line put InSb itself at +0.47 mm/s, and not at zero. How well it ranks similar crystals hasn't been tested.", "Spin–orbit coupling is left out, which can move the gradients at and beside Gd and Sb. In our tests it moved some heavy elements' by next to nothing, and Bi's in Bi₂Se₃ by over half.", "The gradients are those of the magnetic state, whose order, uneven filling of the orbitals or slight distortion can give a site a gradient or an asymmetry that the structure's symmetry forbids.", "The remaining notes are on the crystal's structure and ground state.", "The gap in r²SCAN is typically 20 to 30% too narrow, by our tests.", "r²SCAN can choose the wrong magnetic order, or give one to a crystal that really has none."], "structure": {"cell": {"a": 7.212, "b": 7.331, "c": 10.262}, "sites": [["Gd", "4a", 0, 0, 0], ["Gd", "4c", 0.25, 0.25, 0.25], ["Ga", "4d", 0.25, 0.25, 0.75], ["Sb", "4b", 0, 0, 0.5], ["O", "4e", 0, 0.25, 0.1261], ["O", "4e", 0, 0.25, 0.4213], ["O", "4e", 0, 0.25, 0.8313], ["O", "16j", 0.2026, 0.0408, 0.6254]], "relaxed_in": "r²SCAN", "starting_structure": "a calculated one from the Materials Project"}, "values": {"sites": {"Sb": {"isomer_shift_mm_per_s": 7.94, "quadrupole_coupling_mm_per_s": -5.83, "Vzz_1e21_V_per_m2": 13.3, "asymmetry": 0.28, "Vzz_axis": "along b", "contact_hyperfine_field_T": null}}}, "ground_state": {"method": "r²SCAN", "program": "dft", "energy_above_hull_meV_per_atom": 1, "magnetic_order": "antiferromagnetic"}, "notes_on_the_results": {"notes": ["At Sb the calculation gives a contact hyperfine field of size 1.1 T.", "By Löwdin's projections, Sb's valence shell holds 0.98 s and 1.76 p electrons, of which the p orbital along the axis of Vzz holds 0.58 electrons, and the two across it 0.59 each on average. These counts move charge from anions to cations, so they compare only between sites with like neighbours, and to about 0.03 electron. In our tests an imbalance of under 0.2 electron followed the gradient poorly. In a few test crystals an s electron was worth about −19 mm/s of shift, and a p electron +1."]}, "run_times": {"this_property": ["r²SCAN single point with electric field gradients (22 atoms, 5×5×5 k-mesh, spin-polarised): 69 s on 16 vCPUs (Intel Xeon).", "r²SCAN single point (22 atoms, 5×5×5 k-mesh, spin-polarised): 46 s on 16 vCPUs (AMD EPYC).", "Together these used 31 vCPU-minutes."]}}